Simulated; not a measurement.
{"formula": "C9H15GdO12", "space_group": "Cc", "property": "relaxed structure and formation energy", "method": {"name": "r²SCAN+rVV10", "program": "dft", "known_error": "On molecular and organic crystals with hydrogen in our tests, none with a Hubbard U, it put 14 formation energies 0.1 eV per atom below their measured enthalpies, and made volumes 5% too small, on average. Its competing phases and elements may have used any of our builds. Put on one zero, their energies agreed within 0.13 meV per atom in nine of ten, but about one magnetic run in fifty ended in another state."}, "notes": ["The hull is built from a list of measured and predicted phases of these elements, in the same method. Most of those were relaxed by a learned potential and then loosely by DFT, which in a few left the potential's cell as it was.", "The formation energy leaves out zero-point energy, which matters with so much hydrogen.", "An organic compound can lie far above the hull and still keep, since its bonds change only over high barriers.", "The groups are judged by their atoms' distances, and leave out bonds to metals.", "A label such as H1 counts that element's sites, in the structure's order.", "Our list of phases has no other structure of this formula, so none was compared.", "The gap in r²SCAN+rVV10 is typically 20 to 30% too narrow, by our tests.", "r²SCAN+rVV10 can choose the wrong magnetic order, or give one to a crystal that really has none."], "caution": "Some of these results are doubtful; see the notes after them.", "structure": {"cell": {"a": 11.049, "b": 17.7, "c": 7.022, "beta": 117.61}, "sites": [["Gd", "4a", 0.0006, 0.1679, -0.0012], ["H", "4a", 0.03, 0.0618, 0.3619], ["H", "4a", 0.1278, 0.2261, 0.723], ["H", "4a", 0.1552, 0.138, 0.7609], ["H", "4a", 0.1966, 0.1352, 0.47], ["H", "4a", 0.2385, 0.4914, 0.2981], ["H", "4a", 0.2423, 0.2168, 0.4515], ["H", "4a", 0.2824, 0.2481, 0.0891], ["H", "4a", 0.3543, 0.3985, 0.0473], ["H", "4a", 0.3435, 0.2913, 0.7369], ["H", "4a", 0.3795, 0.1103, 0.856], ["H", "4a", 0.3751, 0.4137, 0.7296], ["H", "4a", 0.3865, 0.1315, 0.356], ["H", "4a", 0.4295, 0.2208, 0.1396], ["H", "4a", 0.4355, 0.4695, 0.1838], ["H", "4a", 0.4628, 0.2323, 0.8178], ["C", "4a", 0.0667, 0.4407, 0.5834], ["C", "4a", 0.0699, 0.4227, 0.0885], ["C", "4a", 0.1346, 0.4917, 0.1693], ["C", "4a", 0.1347, 0.3661, 0.6564], ["C", "4a", 0.1471, 0.3504, 0.1778], ["C", "4a", 0.2224, 0.0091, 0.1615], ["C", "4a", 0.3663, 0.0104, 0.3394], ["C", "4a", 0.4325, 0.0577, 0.9208], ["C", "4a", 0.4361, 0.0781, 0.4219], ["O", "4a", 0.0647, 0.3071, 0.5792], ["O", "4a", 0.1003, 0.2911, 0.0678], ["O", "4a", 0.1528, 0.1853, 0.8306], ["O", "4a", 0.1638, 0.0706, 0.0864], ["O", "4a", 0.1673, 0.0551, 0.5944], ["O", "4a", 0.1696, 0.1802, 0.3795], ["O", "4a", 0.2548, 0.3532, 0.354], ["O", "4a", 0.2605, 0.364, 0.7905], ["O", "4a", 0.3786, 0.253, 0.19], ["O", "4a", 0.3968, 0.2587, 0.6889], ["O", "4a", 0.4211, 0.4153, 0.1903], ["O", "4a", 0.4543, 0.4306, 0.7126]], "relaxed_in": "r²SCAN+rVV10", "before_relaxation": {"source": "a measured one from the Crystallography Open Database", "space_group": "Cc", "cell": {"a": 11.316, "b": 17.816, "c": 7.163, "beta": 118.97}, "sites": [["Gd", "4a", 0, 0.168, 0], ["H", "4a", 0.0135, 0.059, 0.3328], ["H", "4a", 0.1255, 0.224, 0.7588], ["H", "4a", 0.1575, 0.151, 0.7608], ["H", "4a", 0.1713, 0.1403, 0.444], ["H", "4a", 0.2254, 0.4922, 0.2808], ["H", "4a", 0.2395, 0.205, 0.4648], ["H", "4a", 0.2976, 0.254, 0.0948], ["H", "4a", 0.3585, 0.3999, 0.0708], ["H", "4a", 0.3635, 0.295, 0.7278], ["H", "4a", 0.3881, 0.1031, 0.8651], ["H", "4a", 0.3895, 0.411, 0.7188], ["H", "4a", 0.3915, 0.126, 0.3686], ["H", "4a", 0.4165, 0.22, 0.1488], ["H", "4a", 0.4175, 0.4612, 0.1698], ["H", "4a", 0.4515, 0.237, 0.8028], ["C", "4a", 0.0672, 0.4416, 0.5814], ["C", "4a", 0.0694, 0.424, 0.0883], ["C", "4a", 0.1348, 0.4915, 0.1678], ["C", "4a", 0.1357, 0.3665, 0.6565], ["C", "4a", 0.1467, 0.3499, 0.1774], ["C", "4a", 0.2215, 0.0098, 0.1629], ["C", "4a", 0.3674, 0.0104, 0.3413], ["C", "4a", 0.4344, 0.0571, 0.9213], ["C", "4a", 0.4352, 0.0793, 0.4232], ["O", "4a", 0.0649, 0.3082, 0.583], ["O", "4a", 0.0955, 0.2909, 0.0708], ["O", "4a", 0.1503, 0.1855, 0.8371], ["O", "4a", 0.1632, 0.0714, 0.0911], ["O", "4a", 0.1669, 0.0537, 0.5953], ["O", "4a", 0.1704, 0.1797, 0.379], ["O", "4a", 0.2569, 0.3528, 0.348], ["O", "4a", 0.2607, 0.3661, 0.7856], ["O", "4a", 0.3802, 0.2532, 0.19], ["O", "4a", 0.3986, 0.2603, 0.6887], ["O", "4a", 0.42, 0.4141, 0.1918], ["O", "4a", 0.454, 0.4298, 0.706]]}}, "values": {"formation_energy_eV_per_atom": -1.04, "energy_above_hull_meV_per_atom": 69, "cohesive_energy_eV_per_atom": 4.9, "band_gap_eV": 3.42, "gap_is_direct": false, "least_direct_gap_eV": 3.43, "density_g_per_cm3": 2.58, "volume_Å3_per_atom": 8.22, "magnetic_order": "ferromagnetic", "kind_of_order_is_decided_in_this_method": false, "net_moment_μB_per_formula_unit": 7.0, "covalent_groups_of_non_metals_per_formula_unit": {"H2O": 6, "C9H3O6": 1}, "dimensions_of_bonding": 1, "is_polar": true, "nearest_neighbours_Å": {"H–O": 0.97, "H–C": 1.08, "C–O": 1.25, "C–C": 1.39, "Gd–O": 2.36}, "neighbours": {"Gd": "9 O at 2.36 to 2.50 Å", "H1, H2, H8, H9 and H11": "1 O at 0.98 to 1.00 Å, facing 1 O at 1.64 to 1.75 Å (O–H···O 164 to 172°)", "H3, H4, H6, H13, H14 and H15": "1 O at 0.97 to 0.98 Å, facing 1 O at 1.77 to 1.92 Å (O–H···O 155 to 171°)", "H5, H10 and H12": "1 C at 1.08 Å", "H7": "1 O at 0.97 Å, facing 1 O at 2.04 Å (O–H···O 141°)", "C1, C2 and C7": "3 C at 1.39 to 1.51 Å", "C3, C8 and C9": "1 H at 1.08 Å and 2 C at 1.39 to 1.40 Å (C–C–C 120 to 121°)", "C4, C5 and C6": "2 O at 1.25 to 1.27 Å (123 to 125° apart) and 1 C at 1.49 to 1.51 Å", "O1, O5 and O8": "1 C at 1.26 to 1.27 Å", "O2, O4 and O7": "1 C at 1.25 to 1.26 Å and 1 Gd at 2.36 to 2.45 Å", "O3, O6, O9, O10, O11 and O12": "2 H at 0.97 to 1.00 Å (106 to 108° apart) and 1 Gd at 2.40 to 2.50 Å"}, "lowest_mixture_of_other_formulas": [{"formula": "H2O", "space_group": "R-3", "share_of_atoms": 0.608, "formation_energy_eV_per_atom": -1.067, "structure_is_from": "the Materials Project"}, {"formula": "C", "share_of_atoms": 0.203}, {"formula": "Gd2(CO3)3", "space_group": "I2_13", "share_of_atoms": 0.189, "formation_energy_eV_per_atom": -2.431, "structure_is_by_analogy": true}], "energy_above_that_mixture_meV_per_atom": 69}, "measured": ["Measured at 173 K: a = 11.316 Å, b = 17.816 Å, c = 7.163 Å and β = 118.97° (Davies et al., Crystal Growth & Design, 2012; COD 4505950). The relaxed volume is 3.7% smaller. In the measured cell, the relaxed fractional coordinates put every atom but H within 0.07 Å of its measured place, and every H within 0.28 Å. A measured place of H is often rough, above all where it was found with X-rays, which hardly see H and put it too near the atom that it is bonded to."], "notes_on_the_results": {"notes": ["DFT reaches this structure both by itself and after a learned potential has taken the relaxation's first steps. No distortion of lower symmetry was looked for, except any that an order of spins or orbitals brings, so the crystal may be unstable against one.", "The lowest orders that were compared lie within 1 meV per magnetic atom of each other, so in this method the crystal would order only below about 10 K, if at all, unless other pairs of spins couple more strongly.", "The strongest bonds, judged by their lengths, form chains, and the shortest contact between those is H–O at 1.64 Å. Between atoms other than H it is O–O at 2.64 Å.", "The formation energy is relative to ferromagnetic hcp Gd, H₂ molecules, graphite and O₂ molecules.", "The magnetic order is undecided, since the lowest states are too close to rank with confidence.", "The band gap runs from the top of the valence bands at the zone-boundary point k = (0, 1, 0) in the majority spin to the bottom of the conduction bands at the zone-boundary point k = (0.5, 0.5, 0) in the other. The least direct gap within one spin lies at the zone-boundary point k = (0.5, 0.5, 0). Here k is in the reciprocal axes of the conventional cell."]}, "run_times": {"relaxation_and_ground_state": ["The learned potential PET-OMat, first guess at the structure, which DFT may not use (74 atoms): 37 s on 4 vCPUs (AMD EPYC).", "r²SCAN+rVV10 single point, 12 runs (spin-polarised): from 20 s (74 atoms, 16 k-points, light settings) to 42 s (148 atoms, 8 k-points, light settings) on 16 vCPUs, summing to 5.7 min.", "r²SCAN+rVV10 relaxation, 5 runs (74 atoms, spin-polarised): from 25 s (16 k-points, 2 steps) to 1.9 min (72 k-points, 2 steps) on 16 vCPUs (AMD EPYC), summing to 6.2 min.", "r²SCAN+rVV10 single point with band energies, 2 runs (74 atoms, 72 k-points, spin-polarised): 98 s (bands at 34 k-points) and 2.9 min (bands at 62 k-points) on 16 vCPUs (AMD EPYC).", "Together these used 4.4 vCPU-hours."]}}